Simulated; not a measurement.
{"formula": "Sr2Al2O5", "space_group": "Ima2", "property": "doping limits", "method": {"name": "r²SCAN supercells of the charged native defects, at one k-point, corrected for their size, and set against HSE06's band edges", "program": "VASP 6.6.1, with our DFT code for the band edges and the permittivity, and pydefect 0.10.1 for the correction", "known_error": "Where two crystals' limits differed by 0.75 eV or more, the one with the lower value had reached the higher measured carrier density in 26 of 26 p-type pairs, mostly against three oxides, and 36 of 47 n-type ones, and in wide gaps the limits can be too hopeful by 0.7 eV or more."}, "notes": ["The limits are from vacancies of Sr, Al and O; interstitial Sr, Al and O; the antisites O on Sr, O on Al, Sr on O, Al on O and Al on Sr. Net charges are in brackets, with any spin. With its electrons paired, each is taken at its usual charges, or, if it has none, at growing charges of both signs, up to one that is too great for it, and beyond 4 only as far as its ions' full charges lead. Unpaired electrons are tried where one of those states has a level for them. A listed state needn't be the defect's stable one anywhere in the gap, and at a high charge may include carriers that the host traps beside it. The supercell has 90 atoms, and its images lie 11.4 Å apart. There, at one mean-value k-point, away from Γ, VASP relaxed 101 defect structures with PBEsol, and then, with r²SCAN, each defect's best at each charge that it held. A relaxation stops, often at its first step in the second functional, once it is predicted to gain under 4 meV more in the first or 8 meV in the second, and that gain is counted. One that runs out of steps may have up to 50 meV left. The size correction (after Kumagai and Oba) uses a static permittivity of 11 to 21 by axis.", "A limit is the Fermi level at which the first of these native defects costs nothing, and says nothing of whether a dopant dissolves or is shallow.", "The remaining notes are on the crystal's structure and ground state.", "The gap in r²SCAN is typically 20 to 30% too narrow, by our tests."], "caution": "Some of these results are doubtful; see the notes after them.", "values": {"host_band_gap_eV": 4.57, "p_type_limit_above_valence_band_eV": null, "n_type_limit_below_conduction_band_eV": 0.79, "growth_for_these_limits": "the best for each doping"}, "structure": {"cell": {"a": 14.867, "b": 5.547, "c": 5.423}, "sites": [["Sr", "8c", 0.1116, 0.0122, 0], ["Al", "4a", 0, 0, 0.4963], ["Al", "4b", 0.25, 0.572, 0.0237], ["O", "4b", 0.25, 0.6739, 0.33], ["O", "8c", 0.0072, 0.7478, 0.2474], ["O", "8c", 0.1414, 0.0489, 0.4858]], "relaxed_in": "r²SCAN", "starting_structure": "a calculated one from the Alexandria database"}, "ground_state": {"method": "r²SCAN", "program": "our DFT code", "energy_above_hull_meV_per_atom": 52, "magnetic_order": "none"}, "notes_on_the_results": {"notes": ["Aligned by the mean electrostatic potential, HSE06's valence-band top lies 0.83 eV below r²SCAN's, and its conduction-band bottom 0.19 eV above r²SCAN's, whose gap is 3.55 eV with the supercell's settings. The chemical potentials are bounded by the crystal's competing phases, calculated in our DFT code with r²SCAN at 0 K, and by O₂ at 1000 K and 1 bar, with free energies from CODATA and the NIST-JANAF tables. Any lower form of its own formula is ignored. These energies put the crystal 52 meV per atom above its competing phases of other formulas, so it is taken as level with them, which narrows the chemical potentials' range or fixes them. No growth is in equilibrium with so unstable a crystal. Its own atoms' chemical potentials are on average 0.05 eV higher than those that are used, and one element's may be many times that, which could shift a limit either way.", "p-type limit: not settled, since the whole cell rearranged around one form of Al on O (5+), which might pin first. The structures that did settle put it at 0.51 eV or more, counted from the valence-band top into the gap. With the Fermi level at that value, the O vacancy (2+) costs nothing. This is with chemical potentials, counted from the elements at 0 K, of −4.87 eV for Sr, −7.05 eV for Al and −1.10 eV for O, in equilibrium with O₂ gas at 1000 K and 1 bar, solid Sr₃Al₄O₉ (structure by analogy) and solid Sr₁₀Al₆O₁₉ from the Materials Project.", "In that growth, with the Fermi level at the valence-band top, the formation energies, in the order in which the donors would pin it, are −1.03 eV for the O vacancy (2+), 0.67 eV for interstitial Al (3+), 1.41 eV for Al on O (5+), 0.74 eV for Al on Sr (+), 3.49 eV for Al on O (4+, spin 1/2), 2.36 eV for interstitial Sr (2+), 3.72 eV for Sr on O (3+, spin 1/2), 2.02 eV for the O vacancy (+, spin 1/2), 7.54 eV for Sr on O (2+), 9.17 eV for Al on O (2+, spin 1/2), 4.81 eV for O on Al (+) and 12.55 eV for Al on O (+). For Sr on O (4+), a lower form of Al on O (+) and Al on O (3+) there is only a rough estimate from PBEsol, by which each would pin the Fermi level later. Around the O vacancy (2+), its 2 nearest Al (at first 1.94 Å away) move about 0.3 Å outwards.", "n-type limit: 0.79 eV, counted from the conduction-band bottom into the gap. With the Fermi level there, interstitial O (2−) costs nothing. This is with chemical potentials, counted from the elements at 0 K, of −0.77 eV for Sr, −0.90 eV for Al and −5.20 eV for O, in equilibrium with solid Sr₃Al₄O₉ (structure by analogy), solid Sr₁₀Al₆O₁₉ from the Materials Project and solid Sr₆Al₇O₁₆ (structure by analogy). The limit depends on how stable solid Sr₃Al₄O₉ and solid Sr₆Al₇O₁₆ really are, for which only a predicted structure was used.", "In that growth, with the Fermi level at the conduction-band bottom, the formation energies, in the order in which the acceptors would pin it, are −1.58 eV for interstitial O (2−), −1.36 eV for the Al vacancy (3−), 0.23 eV for the Sr vacancy (2−), 1.40 eV for O on Al (5−), 1.69 eV for O on Sr (4−), 2.68 eV for O on Sr (3−, spin 1/2), 3.63 eV for O on Al (4−, spin 1/2), 1.68 eV for interstitial O (−, spin 1/2), 5.98 eV for Al on O (3−), 6.03 eV for O on Al (3−), 5.09 eV for Al on O (2−, spin 1/2), 5.89 eV for O on Sr (2−), 3.70 eV for the Sr vacancy (−, spin 1/2), 8.51 eV for O on Al (2−, spin 1/2), 5.23 eV for Al on O (−), 10.02 eV for O on Sr (−, spin 1/2) and 11.01 eV for O on Al (−). Where a defect costs more at a greater charge, by these energies it never takes that charge with the Fermi level in the gap. For a lower form of O on Sr (4−), a lower form of O on Al (−), a lower form of O on Al (3−), a lower form of O on Al (5−) and a lower form of O on Al (2−, spin 1/2) there is only a rough estimate from PBEsol, by which each would pin the Fermi level later. Interstitial O (2−) has 2 Al at 1.88 to 1.94 Å and 4 Sr at 2.64 to 2.75 Å.", "HSE06 often falls short in a gap this wide. DD-RSH-CAM, a hybrid whose exact exchange follows the crystal's screening in r²SCAN, puts the band edges 6.3 eV apart, by our DFT code and without spin–orbit coupling. In oxides that is often 0.5 eV or more too wide. With its edges in place of HSE06's, the same defects would give an n-type limit of 1.23 eV. In our tests on four oxides and nitrides, published n-type limits lay within about 0.2 eV of DD-RSH-CAM's, and three p-type ones between the two hybrids'.", "O on Sr (2+), O on Sr (+), O on Al (3+), O on Al (2+) and the Al vacancy (2−) are left out, since each doesn't hold that charge here, and takes electrons from the valence band or from distant atoms. Sr on O (2−) and Sr on O (−) are left out, since each doesn't hold that charge here, and gives electrons to the conduction band or to distant atoms. Whether a defect holds a charge was tested only in PBEsol or r²SCAN, so a state that is left out might be held with the Fermi level between r²SCAN's band edge and HSE06's. A hole or an electron in a wide orbital that is made of a band's own states is taken to move with that band's edge from r²SCAN to HSE06. The formation energies above include that change, which is 0.83 eV for O on Sr (−, spin 1/2)."]}, "run_times": {"this_property": ["Our DFT code, r²SCAN single point (18 atoms, 36 k-points): 7 s on 4 vCPUs (AMD EPYC 9R45).", "Our DFT code, HSE06 single point (18 atoms, 32 k-points): 43 s on 16 vCPUs (Intel Xeon).", "Our DFT code, r²SCAN single point with band energies (18 atoms, 128 k-points, bands at 4 k-points): 37 s on 4 vCPUs (Intel Xeon Platinum 8259CL).", "Our DFT code, r²SCAN DFPT Γ-point phonons, permittivity and Born charges with their ground state (18 atoms, 36 k-points, further k-points of its own for the field's response): 77 s on 4 vCPUs (AMD EPYC).", "pydefect, finite-size charge corrections, 132 runs: 2 to 4 s each on 4 vCPUs, summing to 6.3 min.", "Our DFT code, r²SCAN DFPT permittivity and Born charges with their ground state (18 atoms, 36 k-points, further k-points of its own for the field's response): 12 s on 16 vCPUs (AMD EPYC).", "Our DFT code, RPA@r²SCAN dielectric matrix at one q-point with its ground state (18 atoms, 4 k-points, 933 empty bands, 150 eV screening cutoff): 17 s on 16 vCPUs (AMD EPYC).", "Our DFT code, DD-RSH-CAM single point (18 atoms, 32 k-points): 46 s on 16 vCPUs (Intel Xeon).", "Its runs, timed or not, include those on the perfect crystal, and any on an element, but not those behind its hull of competing phases."]}}